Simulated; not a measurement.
{"formula": "MnSO3·3H2O", "space_group": "P2_12_12_1", "property": "effective masses", "method": {"name": "r²SCAN+U+rVV10 without spin–orbit coupling or phonons, as the bare bands' conductivity masses, averaged over each edge's carriers at 300 K", "program": "The DFT code and BoltzTraP2 26.3.1"}, "notes": ["A carrier's mass is the harmonic mean over directions.", "The distance to the next band is the least at one k-point, among the states within 0.1 eV of the edge.", "The masses are averaged over magnetic domains.", "The moments are held in their order, which a real crystal may have lost at 300 K. Another order, even of nearly the same energy, can halve or double a heavy mass.", "Values are capped at 50 mₑ. A heavier mass is only rough, and the interpolation's noise can make it far too light.", "These masses can depend strongly on the U, and with the same U two codes differed by a quarter in one of our tests. Real carriers in such a crystal may hop as small polarons, which are left out.", "The remaining notes are on the crystal's structure and ground state.", "In our tests on oxides of divalent Mn or Ni, the gap in r²SCAN with a U was mostly too narrow, by up to 1.8 eV.", "r²SCAN+U+rVV10 can choose the wrong magnetic order, or give one to a crystal that really has none."], "caution": "Some of these results are doubtful; see the notes after them.", "values": {"electron_mass_mₑ": 1.9, "electron_masses_by_direction_mₑ": {"along a": 1.0, "along c": 2.6, "along b": 3.6}, "electron_density_of_states_mass_mₑ": 2.0, "effective_density_of_conduction_states_at_300_K_per_cm3": 7.2e+19, "distance_to_the_next_conduction_band_of_its_spin_eV": 0.08, "hole_mass_mₑ": 39, "hole_masses_by_direction_mₑ": {"along c": 24, "along b": 44, "along a": "over 50"}, "hole_density_of_states_mass_mₑ": 11, "effective_density_of_valence_states_at_300_K_per_cm3": 9.7e+20, "distance_to_the_next_valence_band_of_its_spin_eV": 0.0}, "structure": {"cell": {"a": 5.587, "b": 9.466, "c": 9.603}, "sites": [["Mn", "4a", 0.2441, 0.1861, 0.2729], ["H", "4a", -0.0001, 0.7441, 0.5386], ["H", "4a", 0.0111, 0.6031, 0.6259], ["H", "4a", 0.0245, 0.4032, 0.1339], ["H", "4a", 0.1707, 0.972, 0.0659], ["H", "4a", 0.0628, 0.0382, 0.6167], ["H", "4a", 0.1803, 0.7914, 0.3476], ["S", "4a", 0.2393, 0.3421, 0.5615], ["O", "4a", -0.0107, 0.7069, 0.6348], ["O", "4a", 0.0073, 0.7996, 0.3666], ["O", "4a", 0.0106, 0.427, 0.599], ["O", "4a", 0.0566, 0.5778, 0.1342], ["O", "4a", 0.2152, 0.9895, 0.6325], ["O", "4a", 0.2242, 0.6286, 0.9057]], "relaxed_in": "r²SCAN+U+rVV10 (U = 1.7 eV on Mn)", "starting_structure": "a measured one from the Crystallography Open Database"}, "ground_state": {"method": "r²SCAN+U+rVV10", "program": "dft", "energy_above_hull_meV_per_atom": 30, "magnetic_order": "antiferromagnetic"}, "notes_on_the_results": {"notes": ["Holes: 23.5 mₑ along c, 44.1 along b and 89 along a, with a harmonic mean of 39.2. Their density-of-states mass, with all bands and valleys, is 11.4 mₑ. At the edge's own wavevector, the next band of its spin lies 0.07 eV lower. Among the states within 0.1 eV of the edge, that vertical distance falls to zero.", "The magnetic cell is twice as large as the crystal's primitive cell. That folds the bands, so the next band can be the same one, brought from another wavevector."], "on_the_method": {"known_error": "We have no test on magnets or on bands as narrow as its holes', whose masses depend strongly on the functional and the U, and whose real carriers often hop as small polarons."}}, "run_times": {"this_property": ["r²SCAN+U+rVV10 single point with band energies, 8 runs (112 atoms, 48 k-points, spin-polarised): from 92 s (bands at 12 k-points) to 13 min (bands at 201 k-points) on 16 vCPUs (AMD EPYC), summing to 68 min.", "BoltzTraP2, band interpolation and Boltzmann transport (112 atoms, 44 bands, 372 irreducible k-points): 21 s on 4 vCPUs (AMD EPYC).", "Together these used 18 vCPU-hours."]}}